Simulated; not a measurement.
{"material": "Au(111) on Nb₂O₅(100) (B-type pentoxide structure)", "family": "metal films on oxides and halides", "design": {"metal": "Au(111)", "substrate": "Nb2O5(100)"}, "interface": "Au(111) on Nb₂O₅(100) (B-type pentoxide structure)", "metal_structure": "fcc", "model": "A clean film on a clean face, at 0 K. It is strained to a common cell with at least six of its atoms to a layer, and never to a smaller one or a multiple of that, even where the two lattices match, so it usually meets the face at many different sites. The work of adhesion is the work to part them, or twice the metal's surface energy if that is less. The contact angle follows from it by the Young–Dupré equation.", "method": "r²SCAN+rVV10 with PAW at 450 eV, in the DFT code. The learned potential PET-MAD searched for the face's reconstruction and the film's placing, and DFT relaxed the lowest that it found, with the ceramic's lower half held and the film's outer layers rigid. There is no dipole correction. Each material's crystal and surface energy, and an insulator's band edges, were calculated once beforehand, and aren't among this design's timed runs.", "check_against_measurements": {"summary": "The work of adhesion was compared with published wetting, mostly read at second hand (Harding 1970, Ogino 1973, Li 1992, Gladkikh 2015, and others). Nearly all is of liquid drops, whose works were divided by 0.78, the median ratio of the liquids' measured tensions to the calculated surface energies. On 46 pairs, changes were 0.73 J/m² off, against 0.84 for predicting none, but changes of substrate alone were no better than predicting none, and Fe, Co and Ni on silica came out about 1 J/m² too low. So the least change is supported only for a change of metal. A single contact angle, fitted to all pairs, does better, at 0.60. Pairs that reacted in the laboratory were left out, though some are allowed here, such as Ti on MgO. The angle was not scored, and the height and the barrier are unchecked. Three pairs that were found later, on Y₂O₃ and BaTiO₃, were missed by 0.4 to 0.6 J/m², and leave those figures nearly as they are. Only 16 of the listed crystals were compared, so the rest are unchecked, as are films of Sb, Bi and compounds.", "properties": {"work of adhesion": {"bar": "missed, with an error in a change of 0.73 J/m² where at most 0.45 was allowed, and 73% of signs right where 80% were needed", "least_change_taken_as_resolved": "0.8 J/m²"}}, "failed": {"a work of adhesion's change between two substrates": "an error in a change of 0.68 J/m², against a bar of 0.45 and 0.60 for predicting no change"}}, "warnings": ["A barrier below about 1 eV may be no barrier at all, since r²SCAN's Fermi level stops near its own conduction edge, which lies up to 0.8 eV below HSE06's.", "There is no Hubbard U, and no spin unless the metal is a magnet, so electrons that pass to the oxide's cations are poorly described."], "work_of_adhesion_J_per_m2": 0.59, "work_to_part_J_per_m2": 0.59, "work_to_part_before_sides_relax_J_per_m2": 0.62, "work_to_part_by_PET_MAD_J_per_m2": 0.17, "given_back_as_sides_relax_J_per_m2": {"film": 0.01, "ceramic": 0.03}, "contact_angle_degrees": 121, "metal_surface_energy_J_per_m2": 1.22, "ceramic_surface_energy_mean_of_both_faces_J_per_m2": 1.17, "first_layer_above_highest_ceramic_atom_angstrom": 2.5, "first_layer_to_nearest_ceramic_atom": {"Au–O": {"least_angstrom": 2.56, "mean_angstrom": 2.99, "film_atoms": 15, "film_atoms_near_the_least": 6, "near_means_within_angstrom": 0.35}, "Au–Nb": {"least_angstrom": 3.29, "mean_angstrom": 3.63, "film_atoms": 15, "film_atoms_near_the_least": 7, "near_means_within_angstrom": 0.35}}, "in_the_top_angstrom_of_a_cell_of_the_bare_face": "4 O and 2 Nb", "area_angstrom2": 108.0, "film_principal_strains": [0.037, -0.0459], "angle_as_laid_between_film_shortest_in_plane_bond_and_face_shortest_repeat_degrees": 7.2, "k_mesh": [4, 2, 1], "electron_barrier_with_HSE06_edges_eV": 0.46, "ceramic_HSE06_gap_on_its_mesh_eV": 4.18, "barrier_range_over_the_middle_atoms_eV": 0.06, "barrier_definition": "The bulk's HSE06 conduction edge, lined up on the electrostatic potential at the slab's middle atoms, less the slab's r²SCAN+rVV10 Fermi level. The range is the span of those atoms' line-ups. That span is between single sites of a thin, relaxed slab, and isn't the mean's error. In 173 test designs the innermost atoms alone moved the mean by at most about 0.25 eV.", "bulk_HSE06_and_r2SCAN_edges_seconds_on_16_CPUs": 34, "crystals": ["Nb₂O₅ is indexed in C2/c, with a = 12.775 Å, b = 4.868 Å, c = 5.549 Å, β = 105.1°, as DFT relaxed it. It started from the Crystallography Open Database's entry 1528678, which PET-MAD relaxed first."], "structure_relaxed_by_PET_MAD": {"cell_angstrom": [[4.868, 5.549, 0.0], [-9.736, 11.097, 0.0], [0.0, 0.0, 32.205]], "elements": ["O", "O", "O", "O", "O", "O", "O", "O", "Nb", "Nb", "Nb", "Nb", "Nb", "Nb", "Nb", "Nb", "O", "O", "O", "O", "O", "O", "O", "O", "O", "O", "O", "O", "O", "O", "O", "O", "O", "O", "O", "O", "O", "O", "O", "O", "Nb", "Nb", "Nb", "Nb", "Nb", "Nb", "Nb", "Nb", "O", "O", "O", "O", "O", "O", "O", "O", "O", "O", "O", "O", "O", "O", "O", "O", "Nb", "Nb", "Nb", "Nb", "Nb", "Nb", "Nb", "Nb", "O", "O", "O", "O", "O", "O", "O", "O", "O", "O", "O", "O", "O", "O", "O", "O", "O", "O", "O", "O", "O", "O", "O", "O", "Nb", "Nb", "Nb", "Nb", "Nb", "Nb", "Nb", "Nb", "O", "O", "O", "O", "O", "O", "O", "O", "Au", "Au", "Au", "Au", "Au", "Au", "Au", "Au", "Au", "Au", "Au", "Au", "Au", "Au", "Au", "Au", "Au", "Au", "Au", "Au", "Au", "Au", "Au", "Au", "Au", "Au", "Au", "Au", "Au", "Au", "Au", "Au", "Au", "Au", "Au", "Au", "Au", "Au", "Au", "Au", "Au", "Au", "Au", "Au", "Au", "Au", "Au", "Au", "Au", "Au", "Au", "Au", "Au", "Au", "Au", "Au", "Au", "Au", "Au", "Au"], "positions_angstrom": [[-0.161, 9.005, 5.5], [-5.029, 9.005, 5.5], [-5.029, 14.554, 5.5], [-0.161, 3.456, 5.5], [-4.705, 6.231, 5.501], [-4.705, 11.78, 5.501], [0.163, 0.683, 5.501], [0.163, 6.231, 5.501], [-3.788, 10.16, 6.29], [-8.656, 10.16, 6.29], [1.08, 4.612, 6.29], [-3.788, 4.612, 6.29], [-1.082, 7.386, 6.291], [-5.95, 7.386, 6.291], [-5.95, 12.934, 6.291], [-1.082, 1.837, 6.291], [-2.546, 8.746, 6.31], [-7.414, 8.746, 6.31], [2.322, 3.198, 6.31], [-2.546, 3.198, 6.31], [-2.32, 5.971, 6.31], [-2.32, 11.52, 6.31], [-7.188, 11.52, 6.31], [2.548, 5.971, 6.31], [-0.503, 7.501, 8.089], [-5.371, 7.501, 8.089], [-5.371, 13.049, 8.089], [-0.503, 1.952, 8.089], [-4.365, 10.275, 8.088], [-4.365, 15.823, 8.088], [0.503, 4.726, 8.088], [0.503, 10.275, 8.088], [-2.711, 6.636, 9.42], [-2.711, 12.185, 9.42], [-7.579, 12.185, 9.42], [2.157, 6.636, 9.42], [-2.157, 9.411, 9.42], [-7.025, 9.411, 9.42], [2.711, 3.862, 9.42], [-2.157, 3.862, 9.42], [-1.182, 7.946, 9.815], [-6.05, 7.946, 9.815], [-6.05, 13.495, 9.815], [-1.182, 2.398, 9.815], [-3.686, 10.72, 9.814], [-8.554, 10.72, 9.814], [1.182, 5.172, 9.814], [-3.686, 5.172, 9.814], [-0.35, 6.066, 10.628], [-5.218, 6.066, 10.628], [-5.218, 11.615, 10.628], [-0.35, 0.518, 10.628], [-4.518, 8.84, 10.628], [-4.518, 14.389, 10.628], [0.35, 3.292, 10.628], [0.35, 8.84, 10.628], [-2.088, 7.778, 11.732], [-2.087, 13.327, 11.736], [-6.956, 13.329, 11.735], [2.78, 7.777, 11.737], [-2.781, 10.557, 11.734], [-7.65, 10.555, 11.735], [2.086, 5.007, 11.738], [-2.782, 5.004, 11.733], [-1.242, 5.883, 12.516], [-1.242, 11.436, 12.523], [-6.11, 11.436, 12.521], [3.628, 5.886, 12.522], [-3.627, 8.663, 12.516], [-3.627, 14.211, 12.521], [1.242, 3.114, 12.524], [1.238, 8.659, 12.517], [-0.281, 9.975, 12.937], [-5.151, 9.975, 12.939], [-5.149, 15.521, 12.938], [-0.283, 4.422, 12.94], [-4.588, 7.203, 12.939], [-4.586, 12.748, 12.938], [0.282, 1.653, 12.937], [0.28, 7.198, 12.938], [-2.941, 9.122, 14.28], [-7.822, 9.102, 14.294], [1.905, 3.554, 14.304], [-2.966, 3.558, 14.292], [-1.925, 6.332, 14.277], [-1.906, 11.873, 14.3], [-6.789, 11.895, 14.286], [2.97, 6.325, 14.301], [-4.733, 10.708, 16.026], [-4.718, 16.245, 16.068], [0.161, 5.166, 16.048], [0.131, 10.699, 16.105], [-0.16, 7.935, 16.054], [-5.02, 7.943, 16.024], [-5.009, 13.478, 16.076], [-0.146, 2.379, 16.082], [-3.531, 9.234, 16.043], [-3.516, 14.755, 16.069], [1.329, 3.678, 16.073], [1.338, 9.196, 16.066], [-1.352, 6.445, 16.048], [-1.313, 11.996, 16.065], [-6.207, 11.999, 16.057], [3.55, 6.43, 16.069], [-2.628, 7.62, 16.842], [-2.588, 13.177, 16.904], [-7.483, 13.153, 16.907], [2.243, 7.606, 16.864], [-2.293, 10.408, 16.911], [-7.116, 10.392, 16.869], [2.621, 4.826, 16.908], [-2.25, 4.843, 16.843], [-5.575, 17.867, 19.487], [-1.685, 20.835, 19.45], [-2.678, 18.228, 19.446], [-7.558, 20.056, 19.517], [-3.677, 23.021, 19.465], [-4.636, 20.443, 19.469], [-9.504, 22.256, 19.463], [-5.584, 25.216, 19.452], [-6.571, 22.638, 19.514], [-11.443, 24.482, 19.472], [-7.551, 27.418, 19.453], [-8.545, 24.834, 19.48], [-13.403, 26.722, 19.486], [-9.499, 29.676, 19.444], [-10.451, 27.076, 19.441], [-4.244, 18.822, 21.918], [-5.235, 16.233, 21.918], [-1.338, 19.198, 21.88], [-6.206, 21.033, 21.943], [-7.177, 18.448, 21.924], [-3.28, 21.413, 21.903], [-8.165, 23.256, 21.928], [-9.141, 20.668, 21.922], [-5.239, 23.626, 21.924], [-10.116, 25.477, 21.9], [-11.091, 22.887, 21.899], [-7.189, 25.846, 21.904], [-12.044, 27.713, 21.891], [-13.025, 25.116, 21.912], [-9.124, 28.066, 21.881], [-2.935, 19.805, 24.338], [-3.908, 17.216, 24.338], [-4.882, 14.626, 24.338], [-4.882, 22.025, 24.338], [-5.856, 19.435, 24.338], [-6.829, 16.846, 24.338], [-6.829, 24.244, 24.338], [-7.803, 21.655, 24.338], [-8.776, 19.065, 24.338], [-8.776, 26.464, 24.338], [-9.75, 23.874, 24.338], [-10.724, 21.285, 24.338], [-10.724, 28.683, 24.338], [-11.697, 26.094, 24.338], [-12.671, 23.504, 24.338], [-5.531, 17.832, 26.705], [-1.636, 20.792, 26.705], [-2.61, 18.202, 26.705], [-7.478, 20.052, 26.705], [-3.584, 23.011, 26.705], [-4.557, 20.422, 26.705], [-9.426, 22.271, 26.705], [-5.531, 25.231, 26.705], [-6.505, 22.641, 26.705], [-11.373, 24.491, 26.705], [-7.478, 27.45, 26.705], [-8.452, 24.861, 26.705], [-13.32, 26.71, 26.705], [-9.426, 29.67, 26.705], [-10.399, 27.08, 26.705]]}, "structure_relaxed_by_DFT": {"cell_angstrom": [[4.868, 5.549, 0.0], [-9.736, 11.097, 0.0], [0.0, 0.0, 32.205]], "elements": ["O", "O", "O", "O", "O", "O", "O", "O", "Nb", "Nb", "Nb", "Nb", "Nb", "Nb", "Nb", "Nb", "O", "O", "O", "O", "O", "O", "O", "O", "O", "O", "O", "O", "O", "O", "O", "O", "O", "O", "O", "O", "O", "O", "O", "O", "Nb", "Nb", "Nb", "Nb", "Nb", "Nb", "Nb", "Nb", "O", "O", "O", "O", "O", "O", "O", "O", "O", "O", "O", "O", "O", "O", "O", "O", "Nb", "Nb", "Nb", "Nb", "Nb", "Nb", "Nb", "Nb", "O", "O", "O", "O", "O", "O", "O", "O", "O", "O", "O", "O", "O", "O", "O", "O", "O", "O", "O", "O", "O", "O", "O", "O", "Nb", "Nb", "Nb", "Nb", "Nb", "Nb", "Nb", "Nb", "O", "O", "O", "O", "O", "O", "O", "O", "Au", "Au", "Au", "Au", "Au", "Au", "Au", "Au", "Au", "Au", "Au", "Au", "Au", "Au", "Au", "Au", "Au", "Au", "Au", "Au", "Au", "Au", "Au", "Au", "Au", "Au", "Au", "Au", "Au", "Au", "Au", "Au", "Au", "Au", "Au", "Au", "Au", "Au", "Au", "Au", "Au", "Au", "Au", "Au", "Au", "Au", "Au", "Au", "Au", "Au", "Au", "Au", "Au", "Au", "Au", "Au", "Au", "Au", "Au", "Au"], "positions_angstrom": [[-0.161, 9.005, 5.5], [-5.029, 9.005, 5.5], [-5.029, 14.554, 5.5], [-0.161, 3.456, 5.5], [-4.705, 6.231, 5.501], [-4.705, 11.78, 5.501], [0.163, 0.683, 5.501], [0.163, 6.231, 5.501], [-3.788, 10.16, 6.29], [-8.656, 10.16, 6.29], [1.08, 4.612, 6.29], [-3.788, 4.612, 6.29], [-1.082, 7.386, 6.291], [-5.95, 7.386, 6.291], [-5.95, 12.934, 6.291], [-1.082, 1.837, 6.291], [-2.546, 8.746, 6.31], [-7.414, 8.746, 6.31], [2.322, 3.198, 6.31], [-2.546, 3.198, 6.31], [-2.32, 5.971, 6.31], [-2.32, 11.52, 6.31], [-7.188, 11.52, 6.31], [2.548, 5.971, 6.31], [-0.503, 7.501, 8.089], [-5.371, 7.501, 8.089], [-5.371, 13.049, 8.089], [-0.503, 1.952, 8.089], [-4.365, 10.275, 8.088], [-4.365, 15.823, 8.088], [0.503, 4.726, 8.088], [0.503, 10.275, 8.088], [-2.711, 6.636, 9.42], [-2.711, 12.185, 9.42], [-7.579, 12.185, 9.42], [2.157, 6.636, 9.42], [-2.157, 9.411, 9.42], [-7.025, 9.411, 9.42], [2.711, 3.862, 9.42], [-2.157, 3.862, 9.42], [-1.182, 7.946, 9.815], [-6.05, 7.946, 9.815], [-6.05, 13.495, 9.815], [-1.182, 2.398, 9.815], [-3.686, 10.72, 9.814], [-8.554, 10.72, 9.814], [1.182, 5.172, 9.814], [-3.686, 5.172, 9.814], [-0.35, 6.066, 10.628], [-5.218, 6.066, 10.628], [-5.218, 11.615, 10.628], [-0.35, 0.518, 10.628], [-4.518, 8.84, 10.628], [-4.518, 14.389, 10.628], [0.35, 3.292, 10.628], [0.35, 8.84, 10.628], [-2.087, 7.784, 11.716], [-2.085, 13.33, 11.72], [-6.954, 13.335, 11.722], [2.781, 7.778, 11.722], [-2.782, 10.557, 11.718], [-7.65, 10.555, 11.72], [2.086, 5.008, 11.727], [-2.784, 5.006, 11.716], [-1.254, 5.898, 12.526], [-1.249, 11.447, 12.528], [-6.121, 11.45, 12.527], [3.621, 5.9, 12.54], [-3.619, 8.676, 12.528], [-3.617, 14.222, 12.534], [1.253, 3.13, 12.542], [1.248, 8.669, 12.525], [-0.276, 9.984, 12.927], [-5.149, 9.986, 12.928], [-5.142, 15.529, 12.93], [-0.283, 4.435, 12.927], [-4.591, 7.212, 12.928], [-4.587, 12.755, 12.929], [0.275, 1.664, 12.925], [0.278, 7.206, 12.929], [-2.938, 9.138, 14.253], [-7.802, 9.11, 14.266], [1.894, 3.57, 14.285], [-2.932, 3.569, 14.251], [-1.947, 6.36, 14.244], [-1.914, 11.885, 14.266], [-6.813, 11.916, 14.245], [2.971, 6.324, 14.284], [-4.726, 10.74, 15.947], [-4.706, 16.266, 16.0], [0.153, 5.201, 15.981], [0.142, 10.719, 16.016], [-0.188, 7.973, 15.956], [-5.037, 7.967, 15.964], [-5.028, 13.507, 15.99], [-0.173, 2.402, 16.022], [-3.553, 9.3, 16.033], [-3.5, 14.789, 16.066], [1.29, 3.739, 16.077], [1.364, 9.238, 16.044], [-1.362, 6.531, 16.034], [-1.296, 12.029, 16.044], [-6.22, 12.066, 16.033], [3.562, 6.457, 16.082], [-2.674, 7.619, 16.789], [-2.626, 13.167, 16.831], [-7.522, 13.143, 16.835], [2.19, 7.601, 16.786], [-2.264, 10.406, 16.839], [-7.079, 10.391, 16.795], [2.638, 4.813, 16.845], [-2.228, 4.84, 16.769], [-5.635, 17.859, 19.315], [-1.749, 20.829, 19.355], [-2.751, 18.216, 19.349], [-7.618, 20.068, 19.404], [-3.736, 23.018, 19.35], [-4.681, 20.431, 19.29], [-9.557, 22.265, 19.33], [-5.624, 25.226, 19.341], [-6.602, 22.652, 19.385], [-11.492, 24.486, 19.364], [-7.617, 27.433, 19.367], [-8.613, 24.851, 19.351], [-13.486, 26.703, 19.338], [-9.573, 29.666, 19.319], [-10.508, 27.078, 19.328], [-4.274, 18.821, 21.746], [-5.255, 16.233, 21.76], [-1.363, 19.191, 21.738], [-6.215, 21.024, 21.765], [-7.188, 18.436, 21.75], [-3.303, 21.404, 21.74], [-8.174, 23.253, 21.753], [-9.152, 20.673, 21.764], [-5.251, 23.627, 21.771], [-10.134, 25.479, 21.754], [-11.105, 22.881, 21.748], [-7.202, 25.836, 21.744], [-12.072, 27.7, 21.725], [-13.045, 25.11, 21.742], [-9.148, 28.069, 21.744], [-2.898, 19.806, 24.12], [-3.872, 17.217, 24.12], [-4.845, 14.628, 24.12], [-4.845, 22.026, 24.12], [-5.819, 19.436, 24.12], [-6.793, 16.847, 24.12], [-6.793, 24.245, 24.12], [-7.766, 21.656, 24.12], [-8.74, 19.066, 24.12], [-8.74, 26.465, 24.12], [-9.714, 23.875, 24.12], [-10.687, 21.286, 24.12], [-10.687, 28.684, 24.12], [-11.661, 26.095, 24.12], [-12.634, 23.505, 24.12], [-5.494, 17.834, 26.488], [-1.6, 20.793, 26.488], [-2.574, 18.203, 26.488], [-7.442, 20.053, 26.488], [-3.547, 23.012, 26.488], [-4.521, 20.423, 26.488], [-9.389, 22.272, 26.488], [-5.494, 25.232, 26.488], [-6.468, 22.642, 26.488], [-11.336, 24.492, 26.488], [-7.442, 27.451, 26.488], [-8.415, 24.862, 26.488], [-13.284, 26.711, 26.488], [-9.389, 29.671, 26.488], [-10.363, 27.081, 26.488]]}, "run_times": ["search of a film's placings with PET-MAD (172 atoms): 67 s on 16 vCPUs (Intel Xeon).", "r²SCAN+rVV10 relaxation of a slab, 5 runs (60 to 172 atoms): 53 to 1,304 s each on 16 vCPUs (AMD EPYC).", "r²SCAN+rVV10 levels of a slab (172 atoms): 165 s on 16 vCPUs (AMD EPYC)."]}